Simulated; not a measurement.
{"formula": "TlCaVF6", "space_group": "Imma", "property": "a calculation that gave no result", "of": {"calculation": "magnetocrystalline anisotropy", "settings": {"functional": "r2SCAN", "self-consistent": false}}, "method": {"name": "magnetocrystalline anisotropy, for the crystal as relaxed in r²SCAN+U (U = 1 eV on V)", "program": "dft"}, "notes": ["The remaining notes are on the crystal's structure and ground state.", "In our tests on five chlorides and bromides, the gap in r²SCAN with a U was up to 1.5 eV too narrow. We have tested no fluoride, whose gap may be several eV too narrow.", "r²SCAN+U can choose the wrong magnetic order, or give one to a crystal that really has none."], "caution": "The crystal's structure or ground state is in some doubt; see the notes after the results.", "structure": {"cell": {"a": 7.518, "b": 7.401, "c": 10.087}, "sites": [["Tl", "4e", 0, 0.25, 0.6446], ["Ca", "4c", 0.25, 0.25, 0.25], ["V", "4a", 0, 0, 0], ["F", "4e", 0, 0.25, 0.3642], ["F", "4e", 0, 0.25, 1.0724], ["F", "16j", 0.1801, -0.0282, 0.1314]], "relaxed_in": "r²SCAN+U (U = 1 eV on V)", "starting_structure": "a calculated one from the Alexandria database"}, "ground_state": {"method": "r²SCAN+U", "program": "dft", "energy_above_hull_meV_per_atom": 41, "magnetic_order": "ferromagnetic", "kind_of_order_is_decided_in_this_method": false}, "notes_on_the_results": {"notes": ["The anisotropy is not settled, since spin–orbit coupling cants the spins or mixes the levels too strongly for second variation to hold. Second variation gives K = 111.88 MJ/m³, which isn't given as a value. Spin–orbit coupling is added to the collinear state by second variation. In r²SCAN the spin moments within atomic spheres are V 1.51 μB. This calculation leaves out the U, so its moments and gap differ from the ground state's. The net spin moment gives μ₀M = 0.17 T. Without spin–orbit coupling, and on a rough k-mesh, the gap is about 1.1 eV. The finest k-mesh has 360 points, with 156 empty bands and a smearing of 0.05 eV.", "The remaining notes are on the crystal's structure and ground state.", "The crystal's relaxation moved far from the starting structure.", "The magnetic order is undecided, since the lowest states are too close to rank with confidence.", "The gap depends on the order: in r²SCAN+U and on the same k-points, another state, with opposed spins and no net moment, has a gap that is 0.07 eV wider."]}, "run_times": {"this_calculation": ["r²SCAN single point with force-theorem magnetic anisotropy (18 atoms, 45 k-points, spin-polarised): 32 s on 4 vCPUs (AMD EPYC).", "r²SCAN single point with force-theorem magnetic anisotropy (18 atoms, 45 k-points, 360-point k-mesh for the non-self-consistent bands, spin-polarised): 38 s on 16 vCPUs (AMD EPYC).", "pymatgen, Ewald sums of magnetic dipoles: 1 s on 4 vCPUs (AMD EPYC).", "Together these used 12 vCPU-minutes."]}}